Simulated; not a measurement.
{"formula": "Y3Pd2Ga9", "space_group": "Immm", "property": "electric field gradients and quadrupole couplings", "method": {"name": "r²SCAN", "program": "our DFT code", "known_error": "In our tests on 74 crystals, 83 quadrupole couplings of various elements lay typically 10% from the measured ones, and within 25% four times in five, though small ones can be far off."}, "notes": ["The gradients are for atoms at rest. Vzz is the tensor's principal value of largest size. A coupling is the size of eQVzz/h, for the isotope's tabulated quadrupole moment Q (Stone, IAEA, INDC(NDS)-0833, 2021). A site's number counts its element's sites in the structure's order.", "The gradient at Pd is what is left of large parts that cancel. In our repeats of gradients over 0.3 × 10²¹ V/m² that passed our other checks, our DFT code's and VASP's sizes differed by over a quarter at 3 of 36 sites of Pd and 12 of 55 of Pt."], "caution": "Some of these results are doubtful; see the notes after them.", "structure": {"cell": {"a": 4.244, "b": 9.478, "c": 12.505}, "sites": [["Y", "2a", 0, 0, 0], ["Y", "4i", 0, 0, 0.3038], ["Pd", "4h", 0, 0.1922, 0.5], ["Ga", "2d", 0.5, 0, 0.5], ["Ga", "8l", 0, 0.2806, 0.1373], ["Ga", "8l", 0, 0.3674, 0.3425]], "relaxed_in": "r²SCAN", "starting_structure": "a calculated one, made by putting other elements into a structure from the Materials Project or the Crystallography Open Database and relaxing it with the learned potential PET-OMat"}, "values": {"sites": {"Y1": {"Vzz_1e21_V_per_m2": -3.02, "asymmetry": 0.48}, "Y2": {"Vzz_1e21_V_per_m2": -3.15, "asymmetry": 0.88}, "Pd": {"Vzz_1e21_V_per_m2": 1.37, "asymmetry": 0.66, "isotope": "105Pd", "quadrupole_coupling_size_MHz": 21.8, "highest_NQR_line_MHz": 6.11}, "Ga1": {"Vzz_1e21_V_per_m2": 2.65, "asymmetry": 0.56, "Vzz_axis": "along b", "isotope": "69Ga", "quadrupole_coupling_size_MHz": 11.0, "highest_NQR_line_MHz": 5.77}, "Ga2": {"Vzz_1e21_V_per_m2": 5.11, "asymmetry": 0.54, "Vzz_axis": "at 77° to its shortest bond (to Ga)", "isotope": "69Ga", "quadrupole_coupling_size_MHz": 21.1, "highest_NQR_line_MHz": 11.1}, "Ga3": {"Vzz_1e21_V_per_m2": 2.75, "asymmetry": 0.13, "Vzz_axis": "at 37° to its shortest bond (to Ga)", "isotope": "69Ga", "quadrupole_coupling_size_MHz": 11.4, "highest_NQR_line_MHz": 5.69}}}, "ground_state": {"method": "r²SCAN", "program": "our DFT code", "energy_above_hull_meV_per_atom": 0, "magnetic_order": "none"}, "notes_on_the_results": {"notes": ["By Löwdin's projections, Ga1's p orbital along the axis of Vzz holds 0.70 electrons, and the two across it 0.81 each on average; Ga2's p orbital along the axis of Vzz holds 0.67 electrons, and the two across it 0.79 each on average; Ga3's p orbital along the axis of Vzz holds 0.73 electrons, and the two across it 0.80 each on average. These counts move charge from anions to cations, so they compare only between sites with like neighbours, and to about 0.03 electron. In our tests an imbalance of under 0.2 electron followed the gradient poorly.", "At Y1, Y2 and Pd, a coarser mesh of k-points may change the gradient by up to a quarter, or by 0.04 × 10²¹ V/m² where it is small.", "Where the asymmetry is near 1, Vzz's sign and axis say little."]}, "run_times": {"this_property": ["Our DFT code, r²SCAN single point with electric field gradients, 2 runs (14 atoms): 15 s (400 k-points) and 23 s (768 k-points) on 16 vCPUs (AMD EPYC).", "Our DFT code, r²SCAN single point (14 atoms, 400 k-points): 18 s on 16 vCPUs (AMD EPYC).", "Together these used 15 vCPU-minutes."]}}